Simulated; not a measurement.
{"formula": "ZnSb2O6", "space_group": "P4_2/mnm", "property": "relaxed structure and ground state", "method": {"name": "rVV10", "program": "VASP 6.6.1", "in_general": "The crystal is relaxed with density functional theory in VASP, a plane-wave PAW code, using rVV10, a nonlocal van der Waals functional, with spin. DFT starts from a learned potential's guess (PET-MAD or PET-OMat) where that lies near the starting structure, and from the starting structure too where the guess goes far. A few collinear magnetic orders are tried wherever a moment survives, and the relaxation keeps the starting symmetry unless such an order lowers it. All this is at 0 K, for perfectly ordered crystals, without zero-point energy, spin–orbit coupling or a Hubbard U. VASP gives the energies, forces and stresses, and our own optimiser moves the atoms and the cell, with the stress corrected for the finite cutoff."}, "structure": {"cell": {"a": 4.762, "c": 9.511}, "sites": [["Zn", "2a", 0, 0, 0], ["Sb", "4e", 0, 0, 0.3323], ["O", "4f", 0.31, 0.31, 0], ["O", "8j", 0.3022, 0.3022, 0.3281]], "relaxed_in": "rVV10", "starting_structure": "a measured one from the Crystallography Open Database", "before_relaxation": {"space_group": "P4_2/mnm", "cell": {"a": 4.664, "c": 9.263}, "sites": [["Zn", "2a", 0, 0, 0], ["Sb", "4e", 0, 0, 0.3322], ["O", "4f", 0.315, 0.315, 0], ["O", "8j", 0.304, 0.304, 0.325]]}}, "values": {"volume_Å3_per_atom": 11.98, "density_g_per_cm3": 6.23, "formation_energy_eV_per_atom": -1.502, "band_gap_eV": 0.31, "least_direct_gap_eV": 0.31, "magnetic_order": "none"}, "measured": ["Measured at an unlisted temperature: a = 4.664 Å and c = 9.263 Å (Ercit et al., The Canadian Mineralogist, 2002; COD 9004697). The relaxed volume is 7.0% larger. In the measured cell, the relaxed fractional coordinates put every atom within 0.04 Å of its measured place."], "notes_on_the_results": {"notes": ["Relaxed ZnSb₂O₆: space group P4_2/mnm, 18 atoms in the primitive cell, 11.98 Å³ per atom, 6.23 g/cm³", "Neighbours: Zn has 6 O (2 at 2.09 and 4 at 2.11 Å) [ZnO₆ octahedron, angles 78 to 102°]. Sb has 6 O (2 at 2.03 and 4 at 2.04 Å) [SbO₆ octahedron, angles 77 to 100°]. O1 has 2 Sb at 2.04 Å and 1 Zn at 2.09 Å. O2 has 2 Sb at 2.03 and 2.04 Å and 1 Zn at 2.11 Å. The shortest Zn–Sb distance is 3.16 Å and Sb–Sb 3.19 Å.", "Formation energy: −1.502 eV per atom, from hcp Zn (space group P6_3/mmc), rhombohedral Sb (space group R-3m) and O₂ molecules.", "Magnetism: no moments survive from a start with parallel spins.", "Band gap (rVV10): 0.31 eV, direct, at Γ."]}, "run_times": {"this_calculation": ["VASP, rVV10 single point, 3 runs (18 atoms): from 68 s (32 k-points, spin-polarised, light settings) to 78 s (128 k-points) on 32 vCPUs, summing to 3.6 min.", "The learned potential PET-OMat, finite-difference Hessian to precondition DFT's relaxation (18 atoms): 8 s on 4 vCPUs (Intel Xeon).", "VASP, rVV10 relaxation (18 atoms, 75 k-points, 3 steps): 2.0 min on 32 vCPUs (AMD EPYC).", "VASP, rVV10 single point with band energies (18 atoms, 100 k-points, bands at 68 k-points): 3.1 min on 32 vCPUs (Intel Xeon).", "Together these used 4.7 vCPU-hours."]}}